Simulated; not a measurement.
{"film": "amorphous In–Ga oxide (In:Ga = 1:5)", "defect": "one added H", "method": "Plane-wave PAW DFT in VASP 6.6.1, with the potentials In_d, Ga_d_GW, Zn, O and H, at 450 eV, in a periodic amorphous cell of about 72 metal atoms, made self-consistent at the one k-point (¼, ¼, ¼). Each run begins with a rough one in PBEsol, which in a charged cell gives a BRMIX warning, as it starts from neutral atoms. Every run is a single point at a structure that r²SCAN relaxed in our DFT code, in a cell that a learned potential had quenched. A defect's structure is a minimum from a search about one site. It needn't be the lowest there, nor its charge the stable one. The cell has one defect for about 100 O, and a uniform background cancels any charge. Its O are matched to the perfect film's by the least movement, which also names any vacant site, and a distance from the defect is from the nearest of that site and its H. r²SCAN and LAK are meta-GGAs, and HSE06 is a screened hybrid. A quadrupole coupling, as NMR sees it, is C_Q = eQV_zz/h, where V_zz is the largest principal value in size of the electric field gradient at the nucleus, with the atoms at rest and no spin. η is that tensor's asymmetry, from 0 to 1, and near 1 the sign of C_Q means little. Q is 2.85783 for ²H, −25.58 for ¹⁷O, 772 for ¹¹⁵In, 107 for ⁷¹Ga and 122 for ⁶⁷Zn, in mb (Pyykkö, Mol. Phys. 116, 1328, 2018), the last good to 8%. The cores are frozen, so their polarisation is left out. The atoms described are any H, any hydroxyl's O, the nearest metal to any H on metal and, where electrons are trapped, the nearby metal or pair of metals whose spheres gain most s electrons in r²SCAN. Beside an H, those must also match the metals that hold the electrons in our DFT code. If that leaves no O or no metal, the most changed one is added, which is that within 4 Å whose 1s level the defect moves most, up or down. In, Ga and Zn count as bonded to O within 2.65, 2.35 and 2.5 Å, and to H within 2.45, 2.2 and 2.25, and H to O within 1.3.", "film's_making": "The film is modelled by 8 cubic, periodic and stoichiometric cells of 180 atoms, with no surface and no hydrogen of their own. A learned potential cooled each from a melt, at 10 K/ps from 1,900 to 700 K, at no pressure. r²SCAN relaxed the cells to zero pressure, though a cube keeps a shear stress of about 1 GPa, and aged them: it put a vacancy (neutral, and +2) or a proton at each O, or a hydride beside each metal atom, relaxed, undid that and relaxed again, and kept any form that was over 0.04 eV lower with no O–O or metal–metal bond. A wider search can still find lower ones. A sputtered or ALD film isn't made so, and its structure may differ.", "known_errors": "Against PySCF's r²SCAN with all electrons in 11 small molecules, the gradients at In, Ga and Zn were on average 10 to 12% too small with the usual potentials, and 2 to 4% with semicore ones, which free the next s and p shells. With either they were about 4% too small at O, and 3% too large at H. In four cells of amorphous InGaZnO₄, semicore potentials raised In's by 10%, Ga's by 9% and Zn's by 4%. No value here is corrected for that. In five defects' cells with the usual potentials, a cutoff of 600 eV or four k-points moved an element's in r²SCAN by under 1% on average. No larger cell was tried, and no second code has repeated a film.", "lab_check": "Against seven measured couplings of Zn, Ga and O in crystalline oxides and hydroxides, r²SCAN's median miss was 20%, which misses our bar of 15%, LAK's 20% and HSE06's 18%. r²SCAN's were 20 to 26% too small at three Ga, 43% at the one Zn, and up to 17% too large at three O. With semicore potentials, which we tried afterwards, its median miss was 18%. We found none at In or H, or in a film.", "series": "Quadrupole couplings: added H atoms in amorphous In–Ga oxide (In:Ga = 1:5)", "cell": {"name": "cell 5, site 119", "atoms_with_no_defect": "In12 Ga60 O108", "side_Å": 12.96, "film's_density_g/cm³": 5.5}, "charge": "−1", "hydrogen_is": "a hydroxyl", "atoms_within_4_Å_of_the_defect_or_described_below,_by_their_numbers_in_this_cell,_xyz_in_Å": "H 180: 0.00 0.00 0.00; O 139: 0.01 -0.83 -0.51; O 162: 1.48 0.87 1.10; Ga 13: 1.55 -0.74 -1.57; Ga 16: 0.51 -2.22 1.59; Ga 68: -1.66 -1.51 -1.66; Ga 69: 0.57 2.44 1.30; O 129: -2.31 0.22 -1.81; O 119: -1.11 2.67 0.63; O 130: 0.61 0.23 -3.08; Ga 20: 2.43 -0.73 1.87; O 75: 2.70 0.72 -1.47; O 84: -1.28 -1.88 2.19; O 159: -1.20 0.83 3.02; Ga 22: 2.96 1.66 0.14; O 137: -2.16 -2.62 -0.23; O 136: 2.79 -1.97 -0.57; O 109: -3.43 -0.08 0.76; O 97: -0.25 -2.17 -2.75; O 174: 0.43 -3.49 0.20; O 117: -0.28 2.72 -2.33; Ga 65: -1.64 1.62 -2.80; In 6: -2.69 1.75 1.73; O 94: 1.82 3.21 0.16; Ga 45: -2.97 -1.79 1.31", "about_this_form": ["This form is a minimum in r²SCAN, but not in HSE06. Relaxing it in HSE06 in our DFT code led to another structure, with a move of 0.7 Å. All values here, HSE06's included, are at r²SCAN's structure.", "Its H is bonded as at charge +1, and metals nearby trap the two further electrons. Except in Ga-rich films with no In, such forms nearly always lie over their site's form at +1 in HSE06, even with the Fermi level at the conduction edge."], "nuclei": [{"nucleus": "²H of atom 180", "is": "a hydroxyl's H", "neighbours_(and_how_many_O_each_metal_has)": "nearest O at 0.971 and 2.04 Å; its O has Ga at 1.87 Å (5 O), Ga at 2.14 Å (5 O)", "C_Q_MHz": {"r²SCAN": 0.283, "LAK": 0.283, "HSE06": 0.285}, "η": {"r²SCAN": 0.07, "LAK": 0.07, "HSE06": 0.07}}, {"nucleus": "¹⁷O of atom 139", "is": "a hydroxyl's O", "neighbours_(and_how_many_O_each_metal_has)": "Ga at 1.87 Å (5 O), Ga at 2.14 Å (5 O); H at 0.971 Å", "from_the_defect_Å": 0.97, "in_the_perfect_film": "Ga at 1.80 Å (5 O), Ga at 1.87 Å (5 O), Ga at 2.01 Å (5 O)", "moved_from_there_Å": 0.34, "in_the_perfect_film_in_r²SCAN": {"C_Q_MHz": 5.46, "η": 0.51}, "C_Q_MHz": {"r²SCAN": 6.33, "LAK": 6.36, "HSE06": 6.42}, "η": {"r²SCAN": 0.92, "LAK": 0.99, "HSE06": 0.91}}, {"nucleus": "⁷¹Ga of atom 20", "is": "a metal with a share of the trapped electrons", "neighbours": "O at 1.96, 2.01, 2.02 and 2.11 Å; nearest metal Ga at 2.45 Å", "from_the_defect_Å": 3.15, "in_the_perfect_film": "O at 1.88, 1.91, 1.93, 2.00 and 2.00 Å; nearest metal Ga at 2.94 Å", "moved_from_there_Å": 0.25, "s_electrons_gained_in_r²SCAN": 0.14, "in_the_perfect_film_in_r²SCAN": {"C_Q_MHz": 24.4, "η": 0.56}, "C_Q_MHz": {"r²SCAN": -30.1, "LAK": -31.8, "HSE06": -31.3}, "η": {"r²SCAN": 0.65, "LAK": 0.61, "HSE06": 0.63}}, {"nucleus": "⁷¹Ga of atom 16", "is": "a metal with a share of the trapped electrons", "neighbours": "O at 1.89, 1.89 and 1.92 Å; nearest metal Ga at 2.45 Å", "from_the_defect_Å": 2.78, "in_the_perfect_film": "O at 1.87, 1.88, 1.90, 1.91 and 2.11 Å; nearest metal Ga at 2.87 Å", "moved_from_there_Å": 0.92, "s_electrons_gained_in_r²SCAN": 0.13, "in_the_perfect_film_in_r²SCAN": {"C_Q_MHz": 14.1, "η": 0.95}, "C_Q_MHz": {"r²SCAN": -24.4, "LAK": -26.2, "HSE06": -25.5}, "η": {"r²SCAN": 0.27, "LAK": 0.27, "HSE06": 0.27}}], "other_atoms_within_4_Å": {"columns": "the atom (and its neighbours), its distance from the defect in Å, C_Q in MHz in the perfect film in r²SCAN, the same here in r²SCAN, LAK and HSE06, and η here in r²SCAN", "rows": ["O 162 (Ga3) 2.04 -4.57 3.72 -3.48 3.82 0.98", "Ga 13 (5 O) 2.33 -29.3 -16.3 -16.3 -17.0 0.79", "Ga 68 (5 O) 2.79 12.8 -9.9 -10.2 -10.4 0.63", "Ga 69 (4 O) 2.82 -16.2 -14.3 -14.4 -14.8 0.99", "O 129 (InGa2) 2.94 6.22 6.12 5.72 6.34 0.43", "O 119 (InGa2) 2.96 5.08 5.29 4.93 5.50 0.59", "O 130 (Ga3) 3.15 2.99 3.26 3.11 -3.40 0.99", "O 75 (Ga3) 3.16 4.70 5.12 4.87 5.28 0.49", "O 84 (Ga3) 3.16 4.10 5.39 5.03 5.62 0.23", "O 159 (InGa2) 3.36 4.11 4.58 4.26 4.79 0.47", "Ga 22 (5 O) 3.40 16.8 15.4 15.3 15.9 0.22", "O 137 (Ga3, was Ga4) 3.40 2.88 5.25 5.02 5.37 0.28", "O 136 (Ga3) 3.46 4.25 4.93 4.77 5.04 0.47", "O 109 (In2Ga) 3.51 5.74 5.51 5.17 5.74 0.24", "O 97 (Ga3) 3.51 5.57 4.35 4.04 4.55 0.20", "O 174 (Ga3) 3.52 4.18 5.58 5.27 5.74 0.52", "O 117 (InGa2) 3.59 5.60 5.48 5.06 5.72 0.81", "Ga 65 (4 O) 3.62 29.3 26.0 26.2 26.9 0.94", "In 6 (6 O) 3.65 185 156 154 162 0.52", "O 94 (InGa2) 3.69 4.66 4.78 4.46 4.96 0.36", "Ga 45 (5 O) 3.71 -19.7 10.5 10.6 10.8 0.90"]}, "run_times": ["r²SCAN ground state, with core levels and field gradients, in VASP, 2 runs (180 to 181 atoms): 713 to 736 s each on 16 vCPUs (AMD EPYC, Intel Xeon).", "LAK ground state, with core levels and field gradients, in VASP (181 atoms): 1,703 s on 16 vCPUs (AMD EPYC).", "HSE06 ground state, with core levels and field gradients, in VASP (181 atoms): 2,745 s on 16 vCPUs (Intel Xeon)."]}